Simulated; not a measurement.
{"fragment": "Ti(CH3CH(CH3)O)3", "formula": "TiC9H21O3", "face": "Ti₅Si₃(0001)", "about": "Part of a network of reactions for the thermal atomic layer deposition of Ti5Si3 on itself. The slab was cut from the crystal at rev-vdW-DF2's lattice (a = 7.444, c = 5.105 Å), and is 7.7 Å thick, with its lowest 53% of atoms held and Si and Ti outermost. In rev-vdW-DF2 it had the lowest surface energy of 13 endings of 3 low-index faces that aren't polar, each in its smallest cell, at chemical potentials midway between those of the film's equilibria with its two neighbouring solids. It's a magnet in rev-vdW-DF2, with up to 0.3 μB on an atom, and the learned potentials that proposed its structures take no spin. In rev-vdW-DF2's tests of this slab with Cl, CO and an adatom, a finer k-mesh than the energies' moved an energy of adsorption by up to 0.005 eV (0.2%), and more held layers by 0.08 eV (3.8%), where the percentages are of those energies' mean size. The moments lie in the slab's held underside, and the calculated crystal has none. They vary by a few μB a cell with the method and the k-mesh, at little cost in energy. r²SCAN+rVV10 would make the clean slab a stronger magnet, and 10 meV an atom lower than without spin, but that state isn't used.", "method": "Plane-wave PAW DFT. rev-vdW-DF2 made the structures and vibrations, from starts that learned potentials proposed, and r²SCAN+rVV10, optB88-vdW and RPBE are single points on those structures. optB88-vdW is close kin to rev-vdW-DF2, so their agreement shows little, and RPBE has no dispersion, so it binds large fragments too weakly. A star marks what is adsorbed. Each fragment is alone in its cell on a clean face, where a film that grows is crowded and rough. Energies are electronic, with no zero-point energy unless they say so. The slab is Ti54Si36, with its lowest 48 atoms held, in a cell of 1.44 nm² by 25 Å, with a dipole correction. Its k-mesh is 2×2 shifted for structures and 2×2 shifted for energies, which are extrapolated from a Gaussian smearing of 0.2 eV. Each energy had a search for lower electronic states. rev-vdW-DF2's also tested for a magnet, and the other methods have spin only where it found one. Free molecules and solids were relaxed in rev-vdW-DF2 too, in cells and meshes of their own, and each method has one cutoff for them and the slab. Atoms count as bonded within 1.22 times the sum of their covalent radii plus 0.1 Å, and hollows of different stacking aren't told apart. Wavenumbers are with the slab held still, so by the reduced mass the stretch of a bond to one of its atoms is too low, by up to about half where that atom is much the lighter.", "search": "The learned potential PET-MAD relaxed 112 starts, which were made by docking it at random sites. It then tried 96 changes to the lowest. Another learned potential relaxed 144 more starts. DFT relaxed 4 of the proposed structures.", "known_errors": ["Against 9 binding energies of H, O and small molecules on Ru, Rh and Ir, derived from measurements, the mean absolute error was 0.33 eV (29% of the mean size) in rev-vdW-DF2, 0.49 (43%) in r²SCAN+rVV10, 0.33 (29%) in optB88-vdW and 0.29 (25%) in RPBE. In rev-vdW-DF2, all of them were too strong. RPBE's error is mostly that of NH₃ and two alkanes, which it binds too weakly or not at all. In rev-vdW-DF2, 7 differences between them of over 0.2 eV (0.61 on average) were 25% off, and 100% had the right sign. So rev-vdW-DF2 missed our pass mark (0.2 eV and 25%, with differences under 50% off and 85% right in sign). Trends between faces are barely tested. No measured case had a halogen, a precursor or a large ligand, or was on Mo or a compound.", "In all 26 whole reactions that were checked against tabulated enthalpies (of metal halides, carbonyls and RuO₄), all four methods put the way from the gaseous precursor to the film too far uphill, by a mean 1.6 to 1.9 eV a molecule (47% to 57% of the mean size). Their spread doesn't show this error, and how it's shared among the steps is unknown.", "A random 75 early fragments were searched again, about three times as hard and from another seed. In rev-vdW-DF2 that found a state over 0.1 eV lower (3% of a mean formation energy) in 6 of them, by at most 0.8 eV. The larger ones among them had had about 50 to 65 starts on PET-MAD, where later ones have 112."], "formation_energy_eV": {"reaction": "Ti(solid) + 9 CH4(g) + 3 H2O(g) → Ti(CH3CH(CH3)O)3* + 10.5 H2(g)", "rev-vdW-DF2": -0.45, "r²SCAN+rVV10": -0.08, "optB88-vdW": -0.88, "RPBE": 3.64, "range": "4.52 eV, 358% of their mean size (0.80 eV without RPBE)", "signs": "differ, but only by RPBE's"}, "in_rev-vdW-DF2": {"bonded": "Ti to 3 Si and 4 Ti; O to 1 Ti (×3)", "bonds_to_the_slab_Å": {"Ti1–Ti(s)": [2.65, 3.05, 3.07, 3.09], "Ti1–Si(s)": [2.85, 2.86, 2.94], "O12–Ti(s)": [2.07], "O23–Ti(s)": [2.06], "O34–Ti(s)": [2.07]}, "own_bonds_Å": {"C2–C6": 1.52, "C6–C8": 1.52, "Ti1–O12": 1.99, "C6–O12": 1.46, "C13–C17": 1.52, "C17–C19": 1.52, "Ti1–O23": 1.99, "C17–O23": 1.46, "C24–C28": 1.52, "C28–C30": 1.52, "Ti1–O34": 1.99, "C28–O34": 1.46}, "bader_charge_e": -0.43, "bader_charges_e": {"Ti1": 1.55, "C2": 0.01, "C6": 0.44, "C8": 0.02, "O12": -1.15, "C13": 0.01, "C17": 0.46, "C19": 0.02, "O23": -1.16, "C24": 0.01, "C28": 0.45, "C30": 0.02, "O34": -1.16}, "work_function_eV": {"clean": 4.54, "with_it": 3.37}, "d_band_centre_of_the_bonded_atoms_when_clean_eV": 1.02, "moment_of_the_cell_μB": {"clean": 1.9, "with_it": 1.28}, "largest_move_of_a_slab_atom_Å": 0.35, "wavenumbers_cm-1": "42 49 58 67 78 81 95 99 119 131 132 150 158 165 177 210 217 224 235 239 254 265 276 280 297 321 329 390 392 395 425 467 477 505 509 534 798 801 807 892 893 900 903 905 906 913 918 919 1080 1082 1085 1117 1124 1126 1149 1150 1154 1303 1311 1312 1320 1322 1328 1342 1345 1347 1359 1362 1363 1419 1422 1426 1427 1427 1428 1434 1437 1442 1446 1449 1451 2878 2897 2899 2924 2931 2931 2932 2934 2936 2995 2999 3000 3000 3004 3006 3007 3009 3011 3019 3020 3023", "poses_and_their_eV_above_it_on_the_structures_mesh": [["Ti to 3 Si and 4 Ti; O to 1 Ti (×3)", 0.0], ["Ti to 3 Si and 4 Ti; O to 1 Ti (×3)", 0.02], ["Ti to 3 Si and 4 Ti; O to 1 Ti (×3)", 0.07]], "structure_Å": "Ti1 0.00 0.00 1.45; C2 -1.51 -1.92 3.80; H3 -2.07 -2.58 4.49; H4 -2.24 -1.37 3.20; H5 -0.92 -1.22 4.41; C6 -0.61 -2.76 2.92; H7 -1.24 -3.45 2.32; C8 0.41 -3.57 3.70; H9 -0.10 -4.30 4.35; H10 1.04 -2.92 4.33; H11 1.07 -4.13 3.01; O12 0.10 -1.92 1.96; C13 -1.51 3.04 3.15; H14 -0.46 3.14 2.81; H15 -2.15 3.56 2.42; H16 -1.61 3.52 4.13; C17 -1.91 1.58 3.25; H18 -1.24 1.07 3.98; C19 -3.35 1.40 3.70; H20 -3.63 0.34 3.76; H21 -4.02 1.89 2.98; H22 -3.50 1.85 4.69; O23 -1.71 0.89 1.98; C24 2.19 -0.10 3.94; H25 2.19 -1.03 3.37; H26 2.94 -0.18 4.74; H27 1.20 0.03 4.42; C28 2.50 1.09 3.04; H29 3.48 0.91 2.55; C30 2.52 2.41 3.78; H31 3.31 2.41 4.54; H32 2.72 3.24 3.08; H33 1.56 2.60 4.27; O34 1.52 1.17 1.96; Ti(s) 0.00 0.04 -1.20; Ti(s) 2.09 1.80 0.07; Ti(s) 0.45 -2.67 0.06; Ti(s) -2.57 1.02 0.12; Si(s) 2.17 -0.84 -0.19; Si(s) -1.87 -1.39 -0.21; Si(s) -0.34 2.38 -0.24"}, "doubts": ["Some of these results are doubtful; see the notes after them."], "notes_on_the_results": {"doubts": ["It has no spin in r²SCAN+rVV10, which would make the slab a stronger magnet. Its energy includes rev-vdW-DF2's change with spin less the clean slab's, of 0.00 eV.", "It had the program's warning on its electronic state: unconfirmed state."]}, "run_times": ["a search for a fragment's poses with the learned potential PET-MAD (124 atoms): 1,177 s on 16 vCPUs (AMD EPYC).", "relaxations with a learned potential, and not DFT (124 atoms): 25 s on one shared H100.", "rev-vdW-DF2 relaxation of a slab, 5 runs (90 to 124 atoms): 550 to 2,234 s each on 16 vCPUs (AMD EPYC, Intel Xeon).", "rev-vdW-DF2 single point on a slab, with a search for lower electronic states, 5 runs (90 to 124 atoms): 33 to 4,515 s each on 16 vCPUs (AMD EPYC, Intel Xeon).", "r²SCAN+rVV10 single point on a slab, with a search for lower electronic states, 2 runs (90 to 124 atoms): 144 to 279 s each on 16 vCPUs (AMD EPYC, Intel Xeon).", "optB88-vdW single point on a slab, with a search for lower electronic states, 2 runs (90 to 124 atoms): 1,720 to 1,746 s each on 16 vCPUs (AMD EPYC, Intel Xeon).", "RPBE single point on a slab, with a search for lower electronic states, 2 runs (90 to 124 atoms): 1,398 to 1,955 s each on 16 vCPUs (AMD EPYC, Intel Xeon).", "rev-vdW-DF2 force constants of an adsorbate by finite differences in the DFT code, 6 runs (124 atoms): 1,067 to 3,060 s each on 16 vCPUs (AMD EPYC, Intel Xeon)."]}